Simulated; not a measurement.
{"film": "amorphous InGaZnO₄", "defect": "one H in an oxygen vacancy", "series": "Single H atoms in oxygen vacancies in amorphous InGaZnO₄, from site to site", "method": "Plane-wave PAW DFT in our DFT code, at the one k-point (¼, ¼, ¼) and at the film's own fixed lattice. r²SCAN found the structures, with the middle of a smooth cutoff at 330 eV in the searches and then at 540 eV. HSE06, DD-PBE0 and HISS are single points at those structures, at 510 eV. DD-PBE0 has 1/ε∞ = 0.276 of exact exchange, by the film's calculated ε∞, and HISS is a double range-separated hybrid. An even number of electrons was relaxed without spin, and then tested for a lower magnetic state in r²SCAN, but in the hybrids only at saddles with a narrow gap. \"HSE06, relaxed\" is no single point, but has each structure converged again in HSE06. At each charge DFT relaxed starting structures about the site, and for a full shell that stayed there a learned potential proposed more. The lowest form at the site was taken, which needn't be the lowest in the cell. Where hops were searched, it then settled, step by step, into any lower minimum that it reaches with its electrons kept, either over less than 0.2 eV or, if that minimum is no hop away, by a way no higher than its lowest hop. Values are for the settled form unless they say otherwise. Only forms with the H on metal were searched, and a hydroxyl beside trapped electrons may lie lower. Further electrons count as the defect's if a metal within 4.2 Å of the H has a good share of them, so their trap may be a new bond beside it. Some starts at −1 moved metals or an O by 1 to 3 Å to make room for one, and how fast such a form arises is unknown. The learned potential followed up only the first round of those starts, and only where that gave a new or lower form. A formation energy has the Fermi level at the conduction edge, counts O from ½O₂ and H from ½H₂ at rest, and has Kumagai and Oba's correction for a charge's images. A level (q/q′) is the Fermi level at which those charges tie. Levels are counted from the same method's conduction edge in the perfect cell, with its atoms at rest, so a negative one is in the gap and a positive one in the band. That edge is at Γ, from a 2×2×2 mesh. Electrons that spread over more than a quarter of the atoms are the band's, and give no value. Atoms' shares and charges, lengths and harmonic wavenumbers are r²SCAN's. A free energy adds the ideal gas and three modes for each atom that comes or goes, and no other change in the film's vibrations or edges. To see whether the glass itself had relaxed, each full shell's form was undone, with any missing O put back in the best of up to 25 holes. A form one hop away wasn't, and may include such a gain. It's the end of one of the lowest few hops, and others may end lower. In, Ga and Zn count as bonded to O within 2.65, 2.35 and 2.5 Å, and to H within 2.45, 2.2 and 2.25. A bond to O is broken or made if it passes that by 0.15 Å on both sides. Coordinates are in Å from the O, the vacant site, the H or the middle of two H.", "film's_making": "The film is modelled by 8 cubic, periodic and stoichiometric cells of 168 atoms, with no surface and no hydrogen of their own. A learned potential cooled each from a melt, at 10 K/ps from 1,900 to 700 K, at no pressure. r²SCAN relaxed the cells to zero pressure, though a cube keeps a shear stress of about 1 GPa, and aged them: it put a vacancy (neutral, and +2) or a proton at each O, or a hydride beside each metal atom, relaxed, undid that and relaxed again, and kept any form that was over 0.04 eV lower with no O–O or metal–metal bond. A wider search can still find lower ones. A sputtered or ALD film isn't made so, and its structure may differ.", "known_errors": "At 34 sites r²SCAN's search was repeated with twice the effort and another seed. Of their 60 forms, 49 kept their energy within 0.05 eV. Seven came out lower, by up to 0.4 eV (about 30% of r²SCAN's gap), and four higher, by up to 0.75. Forms in five compositions were relaxed again in cells eight times as large, in r²SCAN at the lower cutoff and with no new search. Some bare vacancies then gave their electrons to the band, and fell by 0.4 to 1.5 eV (30% of r²SCAN's gap or more), so the small cell can hold forms that a film wouldn't. They were all three neutral ones whose filled level lay within 0.3 eV of the conduction edge, three of 13 from there to 0.7, and seven of nine at +1 within 0.6, but none of 13 deeper forms. With electrons kept at the defect, 39 levels moved by 0.05 eV (root mean square; 4% of that gap), and 81 formation energies by 0.06, but 20 others, in which more than five atoms move over 0.5 Å, by 0.18 (15%). At the same structures, 16 r²SCAN levels differed in VASP by 0.04 eV, and 40 formation energies by 0.07 (root mean squares; 3 and 5% of the gap). From each method's conduction edge, 29 levels lay on average 0.57 eV higher in r²SCAN than in the RPA with G₀W₀'s edge, and 0.40 higher in HSE06 (19 and 14% of G₀W₀'s gap). DD-PBE0's and HISS's differed from the RPA's by 2 and 5% of it (root mean squares), though their gaps are 17% wider. Those tests were made before starts that rearrange the film were added at −1. With about twice the starts, that form's energy then stayed within 0.05 eV at 11 of 16 sites, fell at two, by up to 0.7 eV (about half of r²SCAN's gap), and rose at three, by up to 0.5. In cells eight times as large, 20 forms with two electrons trapped beside one H were relaxed again too. Five of the nine whose filled level lay over r²SCAN's conduction edge or within 0.3 eV of it gave them to the band, but none of 11 deeper ones. With their electrons kept, their levels moved by 0.05 eV (root mean square; 3% of r²SCAN's gap). ", "lab_check": "We found no measured thermodynamic level or formation energy of this defect in an amorphous film, so those and their trends with composition are unchecked. In crystalline ZnO, r²SCAN makes H on an O site a shallow donor, as is observed. Five of hydrogen's harmonic wavenumbers in crystalline ZnO and In₂O₃ were 5.3% from measured ones in r²SCAN (root mean square, with the stretches' anharmonicity taken out), which just misses our bar of 5%. This defect's two were 8% low and 5% high. HSE06's gap of amorphous InGaZnO₄ is 21% under measured ones, and DD-PBE0's and HISS's are 8 to 9% over.", "cell": {"atoms": "In24 Ga24 Zn24 O96", "side_Å": 12.85, "film's_density_g/cm³": 5.84}, "site": "cell 7, site 153 (InGaZn), an O that was chosen at random, apart from its cell's others", "that_O_in_the_perfect_film": {"its_metals_(and_how_many_O_each_has)": "Ga at 1.81 Å (4 O), Zn at 2.00 Å (4 O), In at 2.10 Å (5 O)", "Bader_charge_e": -1.3, "electron's_potential_energy_over_the_mean_at_O_eV": 0.12, "atoms_within_3.5_Å_xyz": "O 0.00 0.00 0.00; Ga -0.81 1.62 0.06; Zn -0.56 -1.16 -1.53; In -0.06 -1.52 1.45; Zn 1.83 1.62 0.79; O -1.02 -2.60 -0.11; O 0.64 2.70 -0.40; O 1.02 1.09 2.43; O 1.20 -1.75 -1.90; Zn 2.42 -0.34 -1.69; O -2.00 1.92 -1.29; O -2.13 -1.13 1.97; O -1.91 2.04 1.47; O 3.19 0.75 -0.24; O 1.88 -1.78 2.14; O -1.69 -0.37 -2.96; O 1.32 0.83 -3.07"}, "cell's_gap_eV": {"r²SCAN": 1.25, "HSE06": 2.35, "DD-PBE0": 3.3, "HISS": 3.25, "HSE06, relaxed": 2.42}, "calculated_static_permittivity_in_the_correction": 13.1, "charges": [{"charge": "+1", "starting_structures": "28", "hydrogen_is": "H on metal", "hydrogen": [{"nearest_O_Å": 2.655, "its_metals": "Ga at 1.60 Å (3 O), Zn at 2.00 Å (3 O), In at 2.40 Å (4 O)", "Bader_charge_e": -0.47}], "from_the_chosen_site_Å": 0.31, "film's_change": {"furthest_move": "O by 0.73 Å", "move_over_0.5_Å": "2 O and 1 Zn", "bonds_broken": "1 Zn–O", "bonds_made": "1 In–O and 1 Zn–O"}, "atoms_within_3.5_Å_xyz": "H 0.00 0.00 0.00; Ga -0.46 1.53 0.18; Zn -0.26 -1.22 -1.56; In 0.19 -1.88 1.48; O 1.54 -1.73 -1.30; O -0.83 -2.52 -0.18; O 0.96 2.60 -0.36; O -1.79 1.94 -1.02; O 1.33 1.08 2.28; O -1.78 -1.19 1.97; O -1.45 1.96 1.66; Zn 2.33 1.76 0.81; Zn 2.73 -0.32 -1.66; O -1.38 -0.47 -2.87; Ga -2.60 -2.13 0.33; O 1.51 0.79 -3.03", "H's_wavenumbers_cm⁻¹": [1755, 716, 668], "formation_energy_eV": {"r²SCAN": 3.05, "HSE06": 3.12, "DD-PBE0": 3.55, "HISS": 3.74, "HSE06, relaxed": 3.16}, "of_which_the_images'_correction_in_r²SCAN_eV": 0.1, "a_lower_form_one_hop_away": {"hop": "from H on metal to a hydroxyl", "barrier_in_r²SCAN_eV": 1.54, "formation_energy_eV": {"r²SCAN": 3.0, "HSE06": 3.01, "DD-PBE0": 3.46, "HISS": 3.78}}, "to_add_for_a_free_energy_eV": {"for its O, against 0.2 bar of O₂": {"100 °C": -0.39}, "for its H, against 0.05 bar of H₂": {"100 °C": 0.31}, "note": "Those two gases can't be in equilibrium together. In H₂, water sets a far lower potential for O, which wasn't calculated."}}, {"charge": "0", "starting_structures": "6, of which 4 gave electrons to the conduction band", "hydrogen_is": "H on metal", "hydrogen": [{"nearest_O_Å": 2.498, "its_metals": "Ga at 1.59 Å (3 O), Zn at 1.84 Å (4 O)", "Bader_charge_e": -0.45}], "trapped_electrons": {"of_the_highest_filled_level": "In with 4 O has 28% (and gains 0.50 e)"}, "from_the_chosen_site_Å": 0.64, "film's_change": {"furthest_move": "O by 2.47 Å", "move_over_0.5_Å": "2 O, 1 In and 2 Zn", "bonds_broken": "1 In–O, 1 Ga–O and 3 Zn–O", "bonds_made": "2 In–O and 5 Zn–O"}, "trapped_electrons'_Kohn–Sham_level_eV": {"r²SCAN": -0.16, "HSE06": -0.68, "DD-PBE0": -1.52, "HISS": -1.16, "HSE06, relaxed": -0.8}, "formation_energy_eV": {"r²SCAN": 4.88, "HSE06": 4.92, "DD-PBE0": 5.0, "HISS": 5.48, "HSE06, relaxed": 4.93}}, {"charge": "−1", "starting_structures": "75, of which 52 gave electrons to the conduction band, 1 trapped their charge elsewhere in the film and 3 went to another place or bonding", "hydrogen_is": "H on metal", "hydrogen": [{"nearest_O_Å": 2.593, "its_metals": "Ga at 1.59 Å (3 O), Zn at 1.88 Å (4 O)", "Bader_charge_e": -0.45}], "trapped_electrons": {"of_the_highest_filled_level": "In with 3 O has 26% (and gains 0.88 e), Ga with 4 O has 9% (and gains 0.23 e)", "closest_of_those_metals": "In–Ga at 2.77 Å, against 3.04 in the perfect film"}, "from_the_chosen_site_Å": 0.55, "film's_change": {"furthest_move": "O by 2.50 Å", "move_over_0.5_Å": "2 O, 1 In and 2 Zn", "bonds_broken": "1 In–O and 1 Ga–O", "bonds_made": "1 In–O and 3 Zn–O"}, "atoms_within_3.5_Å_xyz": "H 0.00 0.00 0.00; Ga -0.34 1.53 0.28; Zn 0.29 -0.83 -1.66; O 1.87 -1.64 -0.74; In 0.30 -2.32 1.34; O -1.62 2.08 -0.92; O 1.16 2.53 -0.18; O -1.31 1.98 1.76; O -1.61 -1.15 2.21; O -1.24 -0.05 -2.75; O 1.51 1.08 2.52; Zn 2.47 1.68 1.01; Ga -2.37 -2.07 0.64; O -3.21 -0.68 -0.27; O 1.67 0.58 -2.82", "H's_wavenumbers_cm⁻¹": [1807, 792, 623], "trapped_electrons'_Kohn–Sham_level_eV": {"r²SCAN": -0.29, "HSE06": -0.86, "DD-PBE0": -1.7, "HISS": -1.33, "HSE06, relaxed": -0.99}, "formation_energy_eV": {"r²SCAN": 4.99, "HSE06": 4.76, "DD-PBE0": 4.44, "HISS": 4.99, "HSE06, relaxed": 4.68}, "of_which_the_images'_correction_in_r²SCAN_eV": 0.08, "to_add_for_a_free_energy_eV": {"for its O, against 0.2 bar of O₂": {"100 °C": -0.39}, "for its H, against 0.05 bar of H₂": {"100 °C": 0.31}, "note": "Those two gases can't be in equilibrium together. In H₂, water sets a far lower potential for O, which wasn't calculated."}}], "level_(+1/−1)_from_the_conduction_edge_eV": {"r²SCAN": 0.97, "HSE06": 0.82, "DD-PBE0": 0.45, "HISS": 0.63, "HSE06, relaxed": 0.76}, "that_level_with_the_lower_forms_one_hop_away_eV": {"r²SCAN": 1.0, "HSE06": 0.87, "DD-PBE0": 0.49, "HISS": 0.6}, "stable_charge_at_the_conduction_edge,_before_any_hop": {"r²SCAN": "+1", "HSE06": "+1", "DD-PBE0": "+1", "HISS": "+1", "HSE06, relaxed": "+1"}, "those_methods_agree_on_it": true, "formation_energy_of_this_site's_vacancy_with_no_H,_before_any_settling_elsewhere,_by_charge_eV": {"+2": {"r²SCAN": 3.18, "HSE06": 3.35, "DD-PBE0": 4.18, "HISS": 4.29, "HSE06, relaxed": 3.45}, "0": {"r²SCAN": 3.53, "HSE06": 3.34, "DD-PBE0": 3.4, "HISS": 3.78, "HSE06, relaxed": 3.36}}, "energy_of_filling_it_from_H₂,_for_each_H,_with_electrons_at_the_conduction_edge_eV": {"from charge 0 to +1": {"r²SCAN": -0.48, "HSE06": -0.22, "DD-PBE0": 0.14, "HISS": -0.04, "HSE06, relaxed": -0.2}, "from charge +2 to +1": {"r²SCAN": -0.14, "HSE06": -0.23, "DD-PBE0": -0.64, "HISS": -0.55, "HSE06, relaxed": -0.29}}, "notes": ["At charge 0, in r²SCAN, the highest filled level lies over the conduction edge or within 0.6 eV of it, so in a larger cell the band may take its electrons.", "At charge −1, in r²SCAN, the highest filled level lies over the conduction edge or within 0.3 eV of it, so in a larger cell the band may take its electrons.", "At charge −1, the film doesn't go back once the defect is undone, but in r²SCAN stays 0.66 eV over where it began."], "note_on_the_runs": "A run of rough relaxations has up to four, with the time of all and the steps of the longest.", "run_times": ["rough r²SCAN relaxations of a search, in our DFT code, 16 runs (168 atoms): 43 to 397 s each on 8 vCPUs (AMD EPYC).", "relaxations with a learned potential, and not DFT, 2 runs (168 atoms): 6 to 9 s each on one shared H100.", "rough r²SCAN relaxations of a search, in our DFT code, 29 runs (168 atoms): 121 to 1,716 s each on 4 vCPUs (AMD EPYC, Intel Xeon).", "r²SCAN relaxation and single point, in our DFT code, 5 runs (168 atoms): 197 to 1,496 s each on 8 vCPUs (AMD EPYC, Intel Xeon).", "single points in HSE06, DD-PBE0, HISS, with the search for lower states, in our DFT code, 2 runs (168 atoms): 38 to 46 s each on one H200.", "HSE06 relaxation and single point, in our DFT code, 2 runs (168 atoms): 21 to 26 s each on one H200.", "r²SCAN force constants by finite differences, in our DFT code, 3 runs (168 atoms): 162 to 259 s each on 8 vCPUs (AMD EPYC).", "single points in HSE06, DD-PBE0, HISS, with the search for lower states, in our DFT code, 2 runs (168 atoms): 43 to 108 s each on one H100.", "HSE06 relaxation and single point, in our DFT code, 2 runs (168 atoms): 30 to 50 s each on one H100.", "the molecule O₂ in each method, in our DFT code (2 atoms): 231 s on 8 vCPUs (AMD EPYC).", "the molecule H₂ in each method, in our DFT code (2 atoms): 114 s on 8 vCPUs (AMD EPYC).", "r²SCAN relaxation and single point, in our DFT code (168 atoms): 13 s on one H200.", "single points in r²SCAN, HSE06, DD-PBE0, HISS, with the search for lower states, in our DFT code (168 atoms): 134 s on one H200.", "single points in HSE06, with the search for lower states, in our DFT code (168 atoms): 43 s on one H200."]}